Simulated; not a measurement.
{"material": "amorphous Hf₅₉Zr₄₁ oxide", "family": "amorphous high-κ oxides", "design": {"base": "Zr", "second": "Hf", "second_percent": 59, "third": null, "third_percent": 0, "fourth": null, "fourth_percent": 0, "nitrogen": 0}, "nominal_atomic_percent": {"Hf": 19.67, "O": 66.67, "Zr": 13.67}, "method": "One cell of this glass, which learned potentials quenched from the melt and DFT then relaxed. One cell's values scatter about the glass's. Springs kept the hot anions from pairing. So fast a quench leaves more disorder than a real glass has, and the composition may really crystallise or unmix. VASP then calculated the cells in r²SCAN+rVV10 at one k-point, without spin. A cell counts as relaxed if no force is over 0.15 eV/Å. A learned potential proposes how the ions follow a strain or a field, and directions in which it slides are pinned. That can leave one cell's modulus a fifth too high. The moduli are Voigt's averages, an upper bound. Neighbours are counted within 1.32 times the cation's usual distance to its three nearest anions, and their means are over the cations. The mean bond length averages each kind of bond's median. The formation energy is from the elements' crystals and molecules, whose runs had their own cutoff and k-meshes, with no correction. The electrons' responses are plain r²SCAN's. The spectrum is of independent electrons on a finer mesh, with the empty bands raised by HSE06's shift. Tauc's line is fitted where α is 30,000 to 200,000 per cm, and no gap is given where it ends well below the cells' lowest transitions. The index is at 633 nm, from ε∞ in a finite field, with that spectrum's dispersion.", "check_against_measurements": {"summary": "Against measurements on dense films and bulk glasses of oxides and oxynitrides, this method's mean error, and its root-mean-square error in a change, were: density 1% low and 5% (45 cases); Young's modulus 18% low and 21% (29 cases); index 1% high and 3% (34 cases); dielectric constant κ 3% low and 37% (76 cases); Tauc gap 13% low and 23% (31 cases, and 1 with no value). Over amorphous materials of all sorts, they were 1% high and 2% for 50 bond lengths, and 1% high and 13% for 53 coordination numbers. No formation energy or thermal conductivity was compared.", "properties": {"density": {"bar": "met", "least_change_taken_as_resolved": "12%"}, "Young's modulus": {"bar": "missed, with an error in a change of 21% (23% among films), against a bar of 11% and 64% for predicting no change", "least_change_taken_as_resolved": "26%"}, "refractive index": {"bar": "missed, with an error in a change of 4.1% among films, against a bar of 3.5% and 19% for predicting no change", "least_change_taken_as_resolved": "7%"}, "dielectric constant κ": {"bar": "missed, with an error in a change of 37% (45% among films), against a bar of 15% and 90% for predicting no change", "least_change_taken_as_resolved": "57%"}, "Tauc gap": {"bar": "missed, with an error in a change of 23%, against a bar of 9% and 39% for predicting no change", "least_change_taken_as_resolved": "26%"}, "mean bond length": {"bar": "missed, with an error in a change of 2.7% among films, against a bar of 2% and 22% for predicting no change", "least_change_taken_as_resolved": "4%"}, "mean coordination number": {"bar": "missed, with an error in a change of 13% (15% among films), against a bar of 10% and 69% for predicting no change", "least_change_taken_as_resolved": "17%"}}}, "known_limit": "In the comparison with measurements, five of nine films with much La or Zr had a calculated κ of 1.6 to 1.8 times the measured one, though two of LaLuO₃ had a third too little. So a rise in κ that comes from adding either may not be real.", "atoms_in_the_cell": {"Hf": 20, "O": 68, "Zr": 14}, "density_g_per_cm3": 7.68, "youngs_modulus_gpa": 145.804, "mean_coordination": 6.353, "mean_bond_length_angstrom": 2.112, "formation_energy_ev_per_atom": -3.693, "static_dielectric_constant": 19.423, "refractive_index": 2.114, "tauc_gap_ev": 5.313, "bulk_modulus_gpa": 128.265, "shear_modulus_gpa": 55.627, "electronic_dielectric_constant": 4.332, "hse06_gap_between_levels_at_gamma_ev": 5.188, "failures": [], "structure_from_the_learned_potential": {"cubic_cell_side_angstrom": 10.895, "positions_angstrom": {"Hf": [[8.357, 10.145, 5.549], [0.668, 8.761, 4.941], [5.657, 1.426, 5.309], [9.127, 7.227, 6.857], [7.398, 1.84, 2.2], [4.975, 3.189, 7.978], [7.942, 10.265, 0.117], [10.079, 1.614, 4.205], [9.37, 4.773, 2.019], [9.103, 7.755, 2.982], [2.88, 0.584, 8.515], [3.191, 6.026, 5.302], [4.868, 7.179, 0.946], [6.018, 9.779, 2.967], [9.917, 1.968, 10.396], [5.157, 9.247, 6.181], [10.473, 9.654, 8.579], [1.124, 5.881, 8.058], [2.291, 9.047, 0.016], [1.23, 6.841, 2.121]], "O": [[3.603, 4.241, 6.795], [1.765, 10.36, 1.452], [6.413, 0.221, 1.405], [4.094, 1.642, 6.871], [3.021, 7.73, 1.568], [10.004, 0.719, 8.636], [4.673, 7.461, 5.364], [5.634, 7.793, 2.747], [9.279, 1.209, 2.385], [1.9, 5.041, 1.554], [1.102, 2.241, 10.074], [8.079, 1.54, 0.188], [9.002, 8.76, 9.997], [7.2, 0.458, 3.978], [10.038, 10.404, 4.224], [2.028, 10.082, 4.539], [0.201, 5.318, 9.803], [1.951, 7.21, 4.223], [8.682, 9.148, 7.294], [3.821, 7.892, 10.001], [9.261, 3.162, 8.829], [0.013, 6.39, 6.228], [1.478, 10.035, 9.261], [8.238, 9.309, 2.073], [7.661, 3.791, 1.883], [0.147, 8.577, 2.811], [4.718, 10.504, 4.543], [10.053, 10.81, 0.211], [8.556, 6.064, 8.454], [6.574, 3.49, 9.296], [9.61, 3.55, 3.698], [6.526, 10.765, 6.427], [0.855, 1.178, 3.077], [10.694, 7.493, 8.465], [7.87, 6.206, 3.114], [5.605, 8.013, 7.851], [5.986, 2.62, 3.634], [0.346, 9.424, 6.751], [10.428, 3.558, 0.792], [9.268, 3.912, 6.373], [1.518, 1.496, 7.371], [5.644, 2.732, 1.056], [4.0, 10.041, 7.66], [10.617, 5.889, 3.455], [4.034, 2.041, 9.501], [3.298, 2.133, 1.741], [4.247, 10.487, 2.068], [2.763, 5.142, 9.334], [3.585, 2.117, 4.368], [0.858, 4.096, 7.231], [6.141, 8.686, 0.258], [5.551, 6.033, 10.232], [4.757, 5.138, 4.252], [9.971, 6.716, 1.388], [9.186, 1.136, 6.016], [1.974, 4.493, 4.714], [6.441, 2.802, 6.638], [5.083, 5.2, 1.618], [6.865, 8.759, 4.763], [6.717, 10.702, 9.516], [5.721, 5.159, 7.698], [0.479, 2.563, 5.361], [2.754, 6.781, 7.187], [0.827, 7.754, 0.139], [3.81, 10.502, 10.243], [7.616, 6.134, 5.969], [9.395, 8.153, 4.956], [8.318, 5.447, 0.147]], "Zr": [[10.382, 2.292, 7.328], [10.739, 10.544, 2.093], [9.66, 6.824, 10.212], [2.808, 0.423, 3.245], [7.784, 4.363, 7.668], [4.555, 1.102, 0.56], [2.456, 2.811, 6.009], [10.801, 4.637, 5.082], [4.391, 6.351, 8.544], [5.347, 9.341, 9.356], [1.468, 4.08, 10.734], [4.482, 3.591, 2.745], [6.322, 6.541, 4.427], [6.582, 4.452, 0.168]]}}, "structure_relaxed_by_dft": {"cubic_cell_side_angstrom": 10.867, "positions_angstrom": {"Hf": [[8.345, 10.123, 5.54], [0.662, 8.742, 4.926], [5.64, 1.427, 5.301], [9.108, 7.217, 6.842], [7.388, 1.848, 2.213], [4.965, 3.178, 7.96], [7.894, 10.243, 0.117], [10.061, 1.605, 4.194], [9.344, 4.762, 2.014], [9.082, 7.731, 2.973], [2.854, 0.584, 8.492], [3.184, 6.005, 5.29], [4.865, 7.167, 0.946], [6.004, 9.754, 2.969], [9.883, 1.964, 10.373], [5.148, 9.22, 6.157], [10.421, 9.632, 8.574], [1.118, 5.865, 8.04], [2.285, 9.028, 0.016], [1.234, 6.82, 2.126]], "O": [[3.602, 4.245, 6.777], [1.759, 10.33, 1.457], [6.407, 0.232, 1.429], [4.082, 1.633, 6.858], [3.015, 7.713, 1.559], [9.956, 0.721, 8.62], [4.657, 7.434, 5.341], [5.633, 7.769, 2.738], [9.267, 1.2, 2.365], [1.923, 5.021, 1.567], [1.095, 2.22, 10.01], [8.047, 1.554, 0.199], [8.948, 8.739, 9.97], [7.2, 0.458, 3.985], [10.014, 10.365, 4.202], [2.025, 10.062, 4.544], [0.217, 5.303, 9.786], [1.951, 7.188, 4.196], [8.63, 9.123, 7.293], [3.812, 7.873, 9.964], [9.237, 3.165, 8.813], [0.023, 6.371, 6.219], [1.462, 10.005, 9.23], [8.217, 9.288, 2.065], [7.636, 3.791, 1.89], [0.149, 8.547, 2.812], [4.701, 10.481, 4.525], [10.015, 10.773, 0.195], [8.551, 6.046, 8.435], [6.555, 3.478, 9.268], [9.578, 3.533, 3.685], [6.507, 10.737, 6.416], [0.853, 1.162, 3.07], [10.672, 7.486, 8.443], [7.856, 6.18, 3.099], [5.608, 7.995, 7.82], [5.963, 2.61, 3.63], [0.29, 9.41, 6.725], [10.42, 3.546, 0.789], [9.256, 3.896, 6.348], [1.508, 1.479, 7.334], [5.626, 2.738, 1.063], [3.979, 10.008, 7.63], [10.586, 5.882, 3.449], [4.018, 2.039, 9.479], [3.29, 2.103, 1.71], [4.245, 10.429, 2.037], [2.773, 5.119, 9.318], [3.571, 2.112, 4.347], [0.881, 4.076, 7.213], [6.128, 8.682, 0.252], [5.553, 6.03, 10.203], [4.742, 5.114, 4.241], [9.955, 6.7, 1.391], [9.179, 1.119, 6.006], [1.971, 4.478, 4.69], [6.431, 2.802, 6.607], [5.072, 5.198, 1.619], [6.844, 8.733, 4.756], [6.62, 10.747, 9.533], [5.717, 5.148, 7.68], [0.482, 2.553, 5.343], [2.74, 6.768, 7.167], [0.808, 7.749, 0.128], [3.771, 10.474, 10.209], [7.609, 6.113, 5.956], [9.367, 8.133, 4.948], [8.305, 5.43, 0.154]], "Zr": [[10.362, 2.285, 7.317], [10.699, 10.51, 2.078], [9.644, 6.804, 10.186], [2.806, 0.411, 3.221], [7.767, 4.349, 7.645], [4.578, 1.084, 0.534], [2.449, 2.806, 5.99], [10.771, 4.621, 5.066], [4.378, 6.332, 8.523], [5.313, 9.325, 9.313], [1.487, 4.045, 10.715], [4.447, 3.579, 2.732], [6.308, 6.511, 4.412], [6.563, 4.439, 0.175]]}}, "run_times": ["melt and quench on the learned potential PET-MAD-S 1.6 (with VASP's single points, to correct its pressure), 5 runs (99 to 102 atoms): 4,245 to 8,058 s each on 4 vCPUs (AMD EPYC, Intel Xeon).", "r²SCAN+rVV10 relaxation in VASP, 6 runs (99 to 102 atoms): 340 to 834 s each on 16 vCPUs (AMD EPYC, Intel Xeon).", "r²SCAN response to a field in VASP, 4 runs (102 atoms): 1,096 to 2,165 s each on 16 vCPUs (AMD EPYC, Intel Xeon).", "r²SCAN+rVV10 force constants in VASP, 4 runs (102 atoms): 559 to 1,172 s each on 16 vCPUs (AMD EPYC, Intel Xeon).", "r²SCAN+rVV10 elastic constants in VASP, 6 runs (99 to 102 atoms): 813 to 1,940 s each on 16 vCPUs (AMD EPYC, Intel Xeon).", "HSE06 levels in VASP, 4 runs (102 atoms): 239 to 443 s each on 16 vCPUs (AMD EPYC).", "r²SCAN optical spectrum in VASP, 4 runs (102 atoms): 602 to 959 s each on 16 vCPUs (AMD EPYC, Intel Xeon).", "melt and quench on the learned potential PET-MAD-S 1.6 (102 atoms): 8,757 s on 4 vCPUs (AMD EPYC)."]}